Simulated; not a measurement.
{"formula": "LiTlS", "space_group": "P4/nmm", "property": "point defect", "of": {"defect": "Tl on Li's site"}, "method": {"name": "HSE06 supercell at one k-point, with the atoms held where r²SCAN+rVV10 left them after a search in PBEsol, and corrected for its size", "program": "VASP 6.6.1, with our DFT code for the band gap and the permittivities, and pydefect 0.10.1 for the correction"}, "notes": ["Charges from +2 to −2 were calculated, in a supercell of 48 atoms whose images lie 11.1 Å apart. There, at one mean-value k-point, away from Γ, VASP relaxed 16 defect structures with PBEsol, and then, with r²SCAN+rVV10, the best at each charge that the defect held. A relaxation stops, often at its first step in the second functional, once it is predicted to gain under 4 meV more in the first or 8 meV in the second, and that gain is counted. One that runs out of steps may have up to 50 meV left. The size correction (after Kumagai and Oba) uses a static permittivity of 12 to 83 by axis.", "Only the nearest neighbours are listed, so longer bonds may be left out.", "The remaining notes are on the crystal's structure and ground state.", "The gap in r²SCAN+rVV10 is typically 20 to 30% too narrow, by our tests.", "With spin–orbit coupling a gap in r²SCAN+rVV10 is usually too narrow, so it needn't be nearer the real one than the gap without."], "caution": "Some of these results are doubtful; see the notes after them.", "structure": {"origin_choice": 2, "cell": {"a": 3.919, "c": 8.35}, "sites": [["Li", "2a", 0.75, 0.25, 0], ["Tl", "2c", 0.25, 0.25, 0.3427], ["S", "2c", 0.25, 0.25, 0.8288]], "relaxed_in": "r²SCAN+rVV10", "starting_structure": "a calculated one, made by putting other elements into a structure from the Materials Project or the Crystallography Open Database and relaxing it with the learned potential PET-OMat"}, "values": {"host_band_gap_eV": 1.51, "stable_charges": [2, 0], "transition_levels": [{"charges": "+2/0", "above_valence_band_eV": 1.17, "below_conduction_band_eV": 0.34}]}, "ground_state": {"method": "r²SCAN+rVV10", "program": "our DFT code", "energy_above_hull_meV_per_atom": 34, "magnetic_order": "none"}, "notes_on_the_results": {"notes": ["VASP then ran HSE06 on four of the defect's structures and on the perfect cell, with the atoms held. Those are the states that were stable in r²SCAN or might become so, and the hybrid hasn't tested any other charge. The valence-band top is the perfect cell's highest level, moved by r²SCAN's step from its k-point to the true top, and the gap of 1.5 eV is HSE06's by our DFT code. These values leave out spin–orbit coupling, which narrows the ground state's gap by 0.15 eV.", "As the Fermi level rises through the gap, the defect's charge goes from +2 to 0. (+2/0) lies 1.17 eV above the valence-band top and 0.34 eV below the conduction-band bottom. It takes more than one electron at once (negative U), and there the charge +1 lies 0.27 eV higher. No negative state was found to be stable in the gap (though the crossing (0/−1) lies only 0.43 eV inside the conduction band).", "Counting from the valence-band top, the study from r²SCAN+rVV10's energies, in the same gap, has (+2/0) at 1.07 eV.", "At a charge of +2, it has 4 S at 2.53 Å and 4 Li at 2.89 Å, where Li had 4 S at 2.43 Å and 4 Li at 2.77 Å. At a charge of 0, it has 4 Li at 2.70 to 3.19 Å, 4 S at 2.76 to 3.06 Å and 1 Tl at 3.12 Å, where Li had 4 S at 2.43 Å and 4 Li at 2.77 Å, and lies 0.6 Å off the site, and one S atom has moved 0.8 Å away from the defect's site.", "At a charge of −2 at least one starting structure didn't settle, or rearranged the whole cell, and is left out."], "on_the_method": {"known_error": "This sort of defect wasn't checked systematically, but donors' levels deeper than 0.1 eV were 0.3 eV from measured ones on average, and anion vacancies' 0.5 eV."}}, "run_times": {"this_property": ["Our DFT code, r²SCAN single point, 2 runs (6 atoms): 5 s (64 k-points) and 7 s (294 k-points) on 4 vCPUs (Intel Xeon).", "Our DFT code, r²SCAN single point with band energies, 4 runs (6 atoms): from 5 s (64 k-points, bands at 20 k-points) to 8 s (64 k-points, bands at 64 k-points) on 4 vCPUs (Intel Xeon), summing to 24 s.", "Our DFT code, HSE06 single point with band energies (6 atoms, 128 k-points, bands at 4 k-points): 35 s on 16 vCPUs (Intel Xeon).", "Our DFT code, r²SCAN DFPT Γ-point phonons, permittivity and Born charges with their ground state (6 atoms, 128 k-points, further k-points of its own for the field's response): 31 s on 16 vCPUs (Intel Xeon).", "Our DFT code, r²SCAN DFPT Γ-point phonons with their ground state (6 atoms, 432 k-points): 33 s on 16 vCPUs (Intel Xeon).", "pydefect, finite-size charge corrections, 19 runs: 2 to 3 s each on 4 vCPUs (AMD EPYC), summing to 51 s.", "Its runs, timed or not, include those on the perfect crystal, and the semilocal search for the defect's structures."]}}